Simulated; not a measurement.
{"formula": "Y2ZnSe4", "space_group": "Fd-3m", "property": "effective masses", "method": {"name": "r²SCAN+rVV10 without spin–orbit coupling or phonons, as the bare bands' conductivity masses, averaged over each edge's carriers at 300 K", "program": "The DFT code and BoltzTraP2 26.3.1", "known_error": "In our tests against HSE06 with spin–orbit coupling, r²SCAN's mean masses were 8% off for the electrons of 12 semiconductors and 13% off for the holes of nine, which were mostly too light."}, "notes": ["The distance to the next band is the least at one k-point, among the states within 0.1 eV of the edge.", "Spin–orbit coupling splits a degenerate valence top, and in our tests on nine cubic crystals made the holes' density-of-states mass 1.8 times lighter.", "The remaining notes are on the crystal's structure and ground state.", "A real form can lie above another if it is made at high pressure or temperature. DFT can also misrank two forms, as r²SCAN puts rutile above anatase, and hcp Co above bcc."], "caution": "The crystal's structure or ground state is in some doubt; see the notes after the results.", "structure": {"origin_choice": 2, "cell": {"a": 11.412}, "sites": [["Y", "16c", 0, 0, 0], ["Zn", "8b", 0.375, 0.375, 0.375], ["Se", "32e", 0.2492, 0.2492, 0.2492]], "relaxed_in": "r²SCAN+rVV10", "starting_structure": "a calculated one from the Materials Project"}, "values": {"electron_mass_mₑ": 0.22, "electron_density_of_states_mass_mₑ": 0.21, "effective_density_of_conduction_states_at_300_K_per_cm3": 2.4e+18, "conduction_bottom_at": "Γ", "distance_to_the_next_conduction_band_eV": 1.39, "hole_mass_mₑ": 0.79, "hole_density_of_states_mass_mₑ": 1.8, "effective_density_of_valence_states_at_300_K_per_cm3": 6e+19, "valence_top_at": "Γ", "distance_to_the_next_valence_band_eV": 0.0}, "ground_state": {"method": "r²SCAN+rVV10", "program": "dft", "energy_above_hull_meV_per_atom": 47, "magnetic_order": "none"}, "notes_on_the_results": {"notes": ["Three bands meet at the valence top.", "The remaining notes are on the crystal's structure and ground state.", "Another structure of this formula, one built by analogy with a form of Y₂ZnS₄, in space group Pnma, lies 24 meV per atom below the crystal.", "At its size, the gap in r²SCAN+rVV10 is typically 20 to 40% too narrow, by our tests, and can be under half the real one."]}, "run_times": {"this_property": ["r²SCAN+rVV10 single point with band energies (14 atoms, 4×4×4 k-mesh, bands at 10 k-points): 14 s on 4 vCPUs (AMD EPYC).", "r²SCAN+rVV10 single point with band energies, 5 runs (14 atoms, 4×4×4 k-mesh): from 8 s (bands at 66 k-points) to 24 s (bands at 320 k-points) on 16 vCPUs, summing to 73 s.", "BoltzTraP2, band interpolation and Boltzmann transport (14 atoms, 4 bands, 171 irreducible k-points): 5 s on 4 vCPUs (AMD EPYC).", "Together these used 21 vCPU-minutes."]}}